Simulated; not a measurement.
{"formula": "Sr3CaPd", "space_group": "Cm", "property": "Bader charges", "method": {"name": "r²SCAN, with Bader's analysis of the density", "program": "our DFT code", "known_error": "In our tests on over 100 crystals, our DFT code's and VASP's mean charges of an element differed by 0.01 e in the median, and by about 0.3 e at most, in perchlorates, where our DFT code's match a calculation with all the electrons."}, "notes": ["Sites are numbered by element in the order of the structure's list, and are given only where an element's atoms differ by 0.05 e or more.", "A Bader charge is not an oxidation state: in a salt it's usually smaller, and in an alloy it also counts how the atoms share the space.", "Our own script averages the atoms' charges, and gives any maximum of the density on a bond between two like atoms of a non-metal or metalloid to those atoms.", "Electrons between the atoms, as in an electride, count as an atom's unless the density has a maximum there."], "structure": {"cell": {"a": 13.816, "b": 4.216, "c": 15.529, "beta": 115.55}, "sites": [["Sr", "2a", 0, 0, 0], ["Sr", "2a", -0.0103, 0, 0.3957], ["Sr", "2a", 0.2059, 0, 0.8619], ["Sr", "2a", 0.3163, 0, 0.1308], ["Sr", "2a", 0.656, 0, 0.2649], ["Sr", "2a", 0.6625, 0, 0.6319], ["Ca", "2a", 0.339, 0, 0.5151], ["Ca", "2a", 0.4591, 0, 0.7666], ["Pd", "2a", -0.0042, 0, 0.6379], ["Pd", "2a", 0.6502, 0, 0.979]], "relaxed_in": "r²SCAN", "starting_structure": "a calculated one from the Alexandria database"}, "values": {"mean_charges_e": {"Sr": 0.67, "Ca": 0.49, "Pd": -2.51}, "charges_of_unlike_sites_e": {"Sr1": 0.96, "Sr2": 0.28, "Sr3": 0.93, "Sr4": 0.78, "Sr5": 0.11, "Sr6": 0.97, "Ca1": 0.27, "Ca2": 0.72, "Pd1": -2.57, "Pd2": -2.44}, "mean_basin_volumes_Å3": {"Sr": 37.9, "Ca": 36.1, "Pd": 54.2}}, "ground_state": {"method": "r²SCAN", "program": "our DFT code", "energy_above_hull_meV_per_atom": 34, "magnetic_order": "none"}, "run_times": {"this_property": ["Our DFT code, r²SCAN single point with Bader charges (10 atoms, 240 k-points): 23 s on 16 vCPUs (AMD EPYC)."]}}